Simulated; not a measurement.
{"formula": "RbMgPuCl6", "space_group": "P-31c", "property": "relaxed structure and formation energy", "method": {"name": "r²SCAN+rVV10", "program": "dft", "known_error": "On compounds of Pa to Cm in our tests, with or without rVV10, it missed over 50 measured formation enthalpies by 0.07 to 0.08 eV per atom and 147 volumes by 2.2% on average."}, "notes": ["A learned potential took the relaxation's first steps, and DFT finished it. No distortion of lower symmetry was looked for, except any that an order of spins or orbitals brings, so the crystal may be unstable against one.", "The values with spin–orbit coupling rest on a further run, with no atom moved and the spins started along c. All the others leave it out. With Pa to Cm we haven't tested the coupling's effect on the formation energy against measurement, and it can differ much between functionals and between programs.", "The hull is built from a list of measured and predicted phases of these elements, in the same method. Most of those were relaxed by a learned potential and then loosely by DFT, which in a few left the potential's cell as it was.", "In our tests the cohesive energies of Th to Cm missed by up to 1 eV per atom.", "The density takes Pu's mass number as 244.", "The formation energy is relative to bcc Rb, hcp Mg, distorted δ-Pu (not its usual form, antiferromagnetic in r²SCAN+rVV10, unlike the real metal) and Cl₂ molecules.", "Our list of phases has no other structure of this formula, so none was compared.", "A partly filled 5f shell has several states in r²SCAN, and a calculation can end in one that is up to 0.1 eV per atom above the lowest, with another gap and another ranking of the magnetic orders.", "The moments on plutonium are the spins alone, without the orbital moment, which opposes the spin and is usually as large or larger. The real moments on plutonium, and their order, may be quite different, or they may vanish. With five 5f electrons plutonium's real moment is about 1 μB at most, and with six it is zero, so a larger spin here doesn't mean a larger real moment.", "Plutonium has no stable isotope, so this crystal is radioactive.", "With spin–orbit coupling a gap in r²SCAN+rVV10 is usually too narrow, so it needn't be nearer the real one than the gap without.", "r²SCAN+rVV10 can choose the wrong magnetic order, or give one to a crystal that really has none."], "caution": "Some of these results are doubtful; see the notes after them.", "structure": {"cell": {"a": 6.862, "c": 13.774}, "sites": [["Rb", "2b", 0, 0, 0], ["Mg", "2c", "1/3", "2/3", 0.25], ["Pu", "2d", "2/3", "1/3", 0.25], ["Cl", "12i", 0.0238, 0.3839, 0.1435]], "relaxed_in": "r²SCAN+rVV10", "before_relaxation": {"source": "a calculated one from the Alexandria database", "space_group": "P-31c", "cell": {"a": 6.947, "c": 14.35}, "sites": [["Rb", "2b", 0, 0, 0], ["Mg", "2c", "1/3", "2/3", 0.25], ["Pu", "2d", "2/3", "1/3", 0.25], ["Cl", "12i", 0.0212, 0.3841, 0.1478]]}}, "values": {"formation_energy_eV_per_atom": -2.347, "energy_above_hull_meV_per_atom": 52, "cohesive_energy_eV_per_atom": 3.93, "band_gap_eV": 1.1, "gap_is_direct": true, "least_direct_gap_eV": 1.1, "density_g_per_cm3": 3.35, "volume_Å3_per_atom": 31.2, "magnetic_order": "ferromagnetic", "kind_of_order_is_decided_in_this_method": false, "net_moment_μB_per_formula_unit": 5.0, "formation_energy_with_spin_orbit_eV_per_atom": -2.335, "band_gap_with_spin_orbit_eV": 0.96, "dimensions_of_bonding": 3, "is_polar": false, "nearest_neighbours_Å": {"Mg–Cl": 2.51, "Pu–Cl": 2.73, "Rb–Cl": 3.23}, "neighbours": {"Rb": "6 Cl at 3.23 Å [RbCl₆ octahedron, angles 86 to 94°]", "Mg": "6 Cl at 2.51 Å [MgCl₆ octahedron, angles 86 to 96°]", "Pu": "6 Cl at 2.73 Å [PuCl₆ octahedron, angles 78 to 96°]", "Cl": "1 Mg at 2.51 Å, 1 Pu at 2.73 Å and 1 Rb at 3.23 Å"}, "shortest_distances_of_other_pairs_Å": {"Mg–Pu": 3.96}, "lowest_mixture_of_other_formulas": [{"formula": "RbMgCl3", "space_group": "P6_3/mmc", "share_of_atoms": 0.556, "formation_energy_eV_per_atom": -2.307, "structure_is_from": "the Materials Project"}, {"formula": "PuCl3", "space_group": "P6_3/m", "share_of_atoms": 0.444, "formation_energy_eV_per_atom": -2.514, "structure_is_from": "the Materials Project"}], "energy_above_that_mixture_meV_per_atom": 52}, "notes_on_the_results": {"notes": ["The lowest orders that were compared lie within 1 meV per magnetic atom of each other, so in this method the crystal would order only below about 10 K, if at all, unless other pairs of spins couple more strongly.", "Through its 6 Cl, Mg shares edges with 3 Pu. Through its 6 Cl, Pu shares edges with 3 Mg. That count leaves out Rb.", "The magnetic order is undecided, since the lowest states are too close to rank with confidence.", "A distortion to a lower symmetry shifts atoms by up to 0.02 Å, which is averaged out in the structure that is given.", "The band gap is direct, at M. Both edges of the gap belong to the majority spin. The valence bands are as high at L, to within 0.01 eV. r²SCAN puts the filled 5f levels of plutonium too high and the empty ones too low, so the real gap may be much wider than r²SCAN's, as it was by 1.5 to 2 eV in our tests of three dioxides."]}, "run_times": {"relaxation_and_ground_state": ["The learned potential PET-OMat, first guess at the structure, which DFT may not use (18 atoms): 9 s on 4 vCPUs (AMD EPYC).", "r²SCAN+rVV10 single point, 24 runs (spin-polarised): from 31 s (18 atoms, 48 k-points, light settings) to 3.6 min (36 atoms, 48 k-points, light settings) on 16 vCPUs, summing to 35 min.", "r²SCAN+rVV10 single point (18 atoms, 32 k-points, spin-polarised, light settings): 70 s on 4 vCPUs (Intel Xeon).", "r²SCAN+rVV10 relaxation, 4 runs (spin-polarised): from 2.4 min (36 atoms, 8 k-points, 6 steps) to 7.9 min (18 atoms, 16 k-points, 12 steps) on 16 vCPUs, summing to 20 min.", "r²SCAN+rVV10 single point with band energies, 3 runs (18 atoms, spin-polarised): from 63 s (12 k-points, bands at 13 k-points) to 2.2 min (75 k-points, bands at 57 k-points) on 16 vCPUs (Intel Xeon), summing to 5.0 min.", "r²SCAN+rVV10+SOC single point with band energies, 2 runs (18 atoms, 12 k-points): 5.5 min (bands at 13 k-points) and 20 min (with a search for the band edges over many further k-points) on 16 vCPUs (Intel Xeon).", "Together these used 23 vCPU-hours."]}}